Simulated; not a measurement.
{"formula": "Y8GaGe3Te4", "space_group": "R-3m", "property": "relaxed structure and formation energy", "method": {"name": "r²SCAN+rVV10", "program": "dft", "known_error": "On compounds with a large volume per atom in our tests, it missed measured formation enthalpies by 0.06 eV per atom and volumes by 1.7% on average. Its competing phases and elements may have used any of our builds. Put on one zero, their energies agreed within 0.13 meV per atom in nine of ten, but about one magnetic run in fifty ended in another state."}, "notes": ["A learned potential took the relaxation's first steps, and DFT finished it. No distortion of lower symmetry was looked for, except any that an order of spins or orbitals brings, so the crystal may be unstable against one.", "The values with spin–orbit coupling rest on a further run, with no atom moved and the spins started along c. All the others leave it out.", "The hull is built from a list of measured and predicted phases of these elements, in the same method. Most of those were relaxed by a learned potential and then loosely by DFT, which in a few left the potential's cell as it was.", "In our tests the cohesive energies of 22 transition metals missed by 0.4 eV per atom on average, and a compound carries its elements' errors in proportion.", "The states at the Fermi level are averaged over about 0.1 eV.", "A label such as Y1 counts that element's sites, in the structure's order.", "Our list of phases has no other structure of this formula, so none was compared."], "caution": "Some of these results are doubtful; see the notes after them.", "values": {"formation_energy_eV_per_atom": -1.336, "energy_above_hull_meV_per_atom": 48, "cohesive_energy_eV_per_atom": 5.08, "band_gap_eV": 0.0, "states_at_fermi_level_per_eV_per_atom": 0.4, "unenhanced_sommerfeld_coefficient_mJ_per_K2_per_mol_of_atoms": 0.95, "density_g_per_cm3": 5.72, "volume_Å3_per_atom": 27.39, "magnetic_order": "ferromagnetic", "kind_of_order_is_decided_in_this_method": false, "net_moment_μB_per_formula_unit": 0.37, "formation_energy_with_spin_orbit_eV_per_atom": -1.333, "band_gap_with_spin_orbit_eV": 0.0, "states_at_fermi_level_with_spin_orbit_per_eV_per_atom": 0.39, "dimensions_of_bonding": 3, "is_polar": false, "nearest_neighbours_Å": {"Y–Ge": 2.89, "Y–Ga": 2.92, "Y–Te": 3.12}, "neighbours": {"Y1": "3 Ge at 2.89 Å and 3 Te at 3.16 Å", "Y2": "2 Ge at 2.90 Å, 1 Ga at 2.92 Å and 3 Te (1 at 3.12 and 2 at 3.13 Å)", "Ga": "6 Y at 2.92 Å [octahedron]", "Ge": "6 Y (2 at 2.89 and 4 at 2.90 Å) [octahedron, angles 87 to 93°]", "Te1": "6 Y at 3.12 Å [TeY₆ octahedron, angles 84 to 96°]", "Te2": "6 Y (4 at 3.13 and 2 at 3.16 Å) [TeY₆ octahedron, angles 84 to 96°]"}, "shortest_distances_of_other_pairs_Å": {"Y–Y": 3.98}, "lowest_mixture_of_other_formulas": [{"formula": "Y2GeTe", "space_group": "R-3m", "share_of_atoms": 0.5, "formation_energy_eV_per_atom": -1.43, "structure_is_from": "Alexandria"}, {"formula": "Y3GeTe2", "space_group": "C2/m", "share_of_atoms": 0.375, "formation_energy_eV_per_atom": -1.526, "structure_is_by_analogy": true}, {"formula": "YGa", "space_group": "Cmcm", "share_of_atoms": 0.125, "formation_energy_eV_per_atom": -0.773, "structure_is_from": "the Materials Project"}], "energy_above_that_mixture_meV_per_atom": 48}, "structure": {"cell": {"a": 8.415, "c": 21.439}, "sites": [["Y", "6c", 0, 0, 0.2607], ["Y", "18h", 0.1658, 0.8342, 0.592], ["Ga", "3a", 0, 0, 0], ["Ge", "9e", 0.5, 0, 0], ["Te", "3b", 0, 0, 0.5], ["Te", "9d", 0.5, 0, 0.5]], "relaxed_in": "r²SCAN+rVV10", "before_relaxation": {"source": "a calculated one from the Alexandria database", "space_group": "R-3m", "cell": {"a": 8.463, "c": 21.484}, "sites": [["Y", "6c", 0, 0, 0.2606], ["Y", "18h", 0.1652, 0.8348, 0.5916], ["Ga", "3a", 0, 0, 0], ["Ge", "9e", 0.5, 0, 0], ["Te", "3b", 0, 0, 0.5], ["Te", "9d", 0.5, 0, 0.5]]}}, "notes_on_the_results": {"notes": ["Through its 3 Te, each Y shares edges with 3 Y, and corners with 9 Y (Y–Te–Y 84 to 180°). That count leaves out Ga and Ge.", "The formation energy is relative to hcp Y (ferromagnetic in r²SCAN+rVV10, unlike the real metal; the moments lower that metal by about 40 meV per Y atom), α-Ga, diamond Ge and trigonal Te.", "The magnetic order is undecided, since the lowest states are too close to rank with confidence. DFT often gives a metal weak moments that the real one lacks, so this one's may not be real."]}, "run_times": {"relaxation_and_ground_state": ["The learned potential PET-MAD, first guess at the structure, which DFT may not use (16 atoms): 11 s on 4 vCPUs (Intel Xeon).", "r²SCAN+rVV10 single point, 2 runs (16 atoms): 15 s (108 k-points, light settings) and 22 s (3×3×3 k-mesh, spin-polarised) on 4 vCPUs (Intel Xeon).", "r²SCAN+rVV10 single point, 10 runs: from 6 s (16 atoms, 108 k-points, spin-polarised, light settings) to 4.2 min (32 atoms, 54 k-points, spin-polarised, light settings) on 16 vCPUs, summing to 7.5 min.", "r²SCAN+rVV10 relaxation, 2 runs (16 atoms, 108 k-points, spin-polarised, 5 steps): 17 to 19 s each on 16 vCPUs (AMD EPYC).", "r²SCAN+rVV10 single point with band energies (16 atoms, 8×8×8 k-mesh, bands at 65 k-points, spin-polarised): 2.5 min on 16 vCPUs (Intel Xeon).", "r²SCAN+rVV10 single point with density of states, 2 runs (16 atoms, 50 k-points, 400-point k-mesh for the density of states, spin-polarised): 12 to 16 s each on 16 vCPUs (AMD EPYC).", "r²SCAN+rVV10+SOC single point with density of states (16 atoms, 50 k-points, 400-point k-mesh for the density of states): 47 s on 16 vCPUs (AMD EPYC).", "Together these used 3.2 vCPU-hours."]}}